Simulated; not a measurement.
{"formula": "Ru2CrSi", "space_group": "Fm-3m", "property": "magnetic ground state among collinear orders", "method": {"name": "r²SCAN", "program": "dft", "known_error": "On insulators without a U in our tests, it told rightly whether a magnet has a net moment or is an antiferromagnet in 124 of 135, missed measured ordered moments by 0.4 μB on average, and gave an order to 9 of 22 that really have none. Its competing phases and elements may have used one too. Put on one zero, their energies agreed within 0.13 meV per atom in nine of ten, but about one magnetic run in fifty ended in another state."}, "notes": ["The moments are spins alone, and a site's is that within a sphere whose radius is about 0.4 of its atom's shortest bond.", "In an intermetallic compound, boride, carbide or silicide of a transition metal, the gap in r²SCAN can be too wide as well as too narrow."], "caution": "Some of these results are doubtful; see the notes after them.", "structure": {"cell": {"a": 5.879}, "sites": [["Ru", "8c", 0.25, 0.25, 0.25], ["Cr", "4a", 0, 0, 0], ["Si", "4b", 0.5, 0.5, 0.5]], "relaxed_in": "r²SCAN", "starting_structure": "a calculated one from the Materials Project"}, "values": {"magnetic_order": "antiferromagnetic", "kind_of_order_is_decided_in_this_method": true, "net_moment_μB_per_formula_unit": 0.0, "site_moments_μB": {"Cr": [2.24, -2.24]}, "list_of_orders": [{"order": "the ground state's order (spins opposed in 2/3 of the Cr–Cr pairs at 4.16 Å and 1/3 at 5.88 Å)", "energy_meV_per_magnetic_atom": -70}, {"order": "spins opposed in half of the Cr–Cr pairs at 4.16 Å and all at 5.88 Å", "energy_meV_per_magnetic_atom": -70}, {"order": "spins opposed in 2/3 of the Cr–Cr pairs at 4.16 Å and none at 5.88 Å", "energy_meV_per_magnetic_atom": -62}, {"order": "parallel spins", "energy_meV_per_magnetic_atom": 0}]}, "ground_state": {"method": "r²SCAN", "program": "dft", "energy_above_hull_meV_per_atom": 0}, "notes_on_the_results": {"notes": ["By their coarse meshes of k-points, the list's energies can be several meV off.", "Spins are opposed in 2/3 of the Cr–Cr pairs at 4.16 Å and in 1/3 at 5.88 Å.", "This is the lowest state found from five collinear starts. The list's distances and energies, per Cr, are from rougher runs with fewer k-points, on the structure relaxed from parallel spins. With the two compared states relaxed and with the full k-points, this state lies 71 meV per Cr below parallel spins. The list leaves out the state without moments, which lies at +1209. In the list, the state at 0 is a metal."]}}